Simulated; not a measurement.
{"title": "Infrared bands before and after a step. First ligand exchange, on hydroxylated wurtzite ZnO(0001), with 5.6 bridging OH per nm²: SiMe₃(NMe₂) binds at O–H and loses NMe₂ as HNMe₂", "sort": "first ligand exchange", "process": "Steps of this sort occur in an inhibitor's adsorption for area-selective deposition. These molecules and this surface are one of many combinations that were calculated for comparison, and need not be a working process.", "equation": "O–H* + SiMe₃(NMe₂) → O–SiMe₃* + HNMe₂", "notation": "A star marks what is bound to the surface. Me is methyl and NMe₂ is dimethylamido.", "surface": "hydroxylated wurtzite ZnO(0001), with 5.6 bridging OH per nm²", "molecules": ["SiMe₃(NMe₂), (dimethylamino)trimethylsilane (DMATMS)", "HNMe₂, dimethylamine"], "series": [{"series": "on several surfaces: SiMe₃(NMe₂) binds at X–H and loses NMe₂ as HNMe₂", "what_changes": "the surface", "here": "hydroxylated wurtzite ZnO(0001), with 5.6 bridging OH per nm²"}, {"series": "on hydroxylated wurtzite ZnO(0001), with 5.6 bridging OH per nm²: a precursor of Si binds at O–H and loses NMe₂ as HNMe₂", "what_changes": "the rest of the precursor", "here": "SiMe₃(NMe₂)"}], "method": {"structures": "The slab was cut from the bulk crystal, with 4 bilayers, of which the lowest 2 are held. It has one OH for every two top Zn, at places that were sought with the learned potential PET-MAD and ranked in r²SCAN+rVV10. Its back has H on half of the O, which fills its bands. The cell has r²SCAN+rVV10's own lattice constants. The slab is undoped, so the field of the crystal's spontaneous polarisation isn't screened by carriers. A learned potential (or in a few steps a rule) proposed the step's product, and r²SCAN+rVV10 in our DFT code relaxed it and the surface before the step. Lower forms may exist. The periodic cell is 11.17 by 11.17 Å at 120°, with about 10 Å of vacuum along z. For this record each method relaxed all but the 54 held atoms again, in that same cell, by our quasi-Newton optimiser on VASP's forces, to 0.015 eV/Å unless a doubt says otherwise.", "dft": "Plane-wave PAW DFT in VASP 6.6.1, with a cutoff of 520 eV, the Γ point alone, Gaussian smearing of 0.01 eV, a dipole correction, and no spin unless a note says so. A value is r²SCAN+rVV10's unless it names another method.", "vibrations": "Each method's force constants are from central differences of its forces, at ±0.03 Å, or ±0.015 Å for an H on C, N, O, F or another H. Only the atoms whose positions are listed move: the added and the reacting groups, some other groups whose bond to H the step stretches, shortens or turns, and some of the atoms that hold them. The others are held in place, and atoms that a translation of the slab relates share their constants.", "bands": "A band gathers nearby modes with one assignment, and gives their summed intensity and their mean wavenumber, weighted by the intensities of r²SCAN+rVV10's modes. Another method's modes, and those with every moving H replaced by D, are matched by overlap, and left out where that is poor. Modes under 300 cm⁻¹ aren't given, nor the slab's own, nor most that are dark because like groups move out of phase. A band's coupling is the kinetic energy that the held neighbours would have as free masses, as a share of its own. It's stated from 4%, where the band is less sure, and the band is left out from 8%, or from 30% for a ligand's own motion. Some that are given still lie among the slab's own phonons, and would mix with them.", "assignments": "Our code makes the assignments, by each bond's share of the potential energy and the bends' kinetic energies. Shares are rough for bends, and for bonds in a ring or a bridge, so a name with a share under half is unsure too. “On” lists a group's bonded neighbours, and a dash says nothing of a bond's order. Symmetric and antisymmetric compare a bridge's bonds to like atoms, and otherwise the like bonds of the atom that is named first. A group is called hydrogen-bonded if its H points towards a C, N, O or F within 2.2 Å, and weakly so within 2.6 Å. Those limits are 2.3 and 2.9 Å for a heavier chalcogen or halogen, and 1.8 and 2.05 Å for a hydride. A force constant is the Cartesian one between the bond's two atoms, along the bond, and not a valence one.", "intensities": "An intensity is the usual double-harmonic one, per mole of cells, for only the named directions of the field. The normal one is from the slope of the whole cell's dipole, so it includes the slab's screening, and is that for a field in the vacuum. That slope is found from the forces in fields of ±0.1 V/Å in PBEsol, and otherwise from the displacements. The in-plane one sums both directions, from PBEsol's Born charges by perturbation theory, with no dipole correction. These are rough on so few k-points, and what their sum misses zero by is taken off the slab's own heavy atoms.", "anharmonicity": "“With anharmonicity” is an estimate for stretches of H, which takes each bond as a Morse oscillator whose exponent is from DFT's forces at ±0.06 Å, with one exponent for all of a carbon's H. It's rough for hydrogen-bonded groups."}, "known_errors": ["Against 27 measured bands of groups on oxides and nitrides, mostly as powders or films, r²SCAN+rVV10's wavenumbers (with anharmonicity for stretches of H, and otherwise harmonic) are a median 1.5% off, or 27 cm⁻¹, with 11 too high. 25 are within 6%, and the worst is 9% off. Of 24 differences of 20 cm⁻¹ or more between like bands, 19 have the right sign, and their median error is 60%. 2 more measured bands couldn't be matched with a calculated one. 1 hadn't finished, and couldn't turn the verdict. That missed our marks, which were a median of 2.5%, nine in ten within 6%, four signs in five, and differences to 50%.", "Intensities weren't checked on surfaces. In 21 measured bands of 8 small gases, r²SCAN+rVV10's are a median 18% off, and lie between 0.7 and 1.6 times the measured ones, which are themselves unsure by 10 to 20%.", "On 10 structures, letting one more shell of atoms move moved the bands above 1200 cm⁻¹ by a median of under 0.1% (at most 0.9%), and moved or split the lower ones by a median 0.7% (at most 7.4%). The former's intensities of over 10 km/mol changed by a median of under 1% (at most 87%).", "On 10 structures, a cutoff of 800 eV with finer grids (or on a metal a finer k-mesh and semicore shells) moved the bands above 1200 cm⁻¹ by a median 0.4% (at most 0.9%), and moved or split the lower ones by a median 0.2% (at most 2.1%). The former's intensities of over 10 km/mol changed by a median 3% (at most 25%).", "Wavenumbers are unscaled, and are for this one structure at rest, with its periodic images moving in phase. Overtones, Fermi resonances, line widths, temperature, other conformers and sites, and coupling to groups that are held are all left out."], "before_the_step": {"moving_atoms": "H₂O₂", "modes_given": "5 of 12", "bands": [{"assignment": "O–H stretch of OH on three Zn", "at": "O105 O106", "modes": 2, "harmonic_per_cm": {"r²SCAN+rVV10": 3799, "rev-vdW-DF2": 3667, "PBEsol": 3703}, "with_anharmonicity_per_cm": 3608, "harmonic_with_D_per_cm": 2766, "in_plane_intensity_km_per_mol": {"PBEsol": 1.0}, "bond_Å": {"r²SCAN+rVV10": 0.961, "rev-vdW-DF2": 0.972, "PBEsol": 0.971}, "force_constant_eV_per_Å2": 50.1}, {"assignment": "bend of OH on three Zn", "at": "O105 O106", "modes": 2, "harmonic_per_cm": {"r²SCAN+rVV10": 592, "rev-vdW-DF2": 584, "PBEsol": 577}, "range_per_cm": [571, 592], "harmonic_with_D_per_cm": 442, "normal_intensity_km_per_mol": {"r²SCAN+rVV10": 2.0, "rev-vdW-DF2": 1.6, "PBEsol": 1.7}}, {"assignment": "bend of OH on three Zn", "at": "O105 O106", "coupling_percent": 8, "modes": 1, "harmonic_per_cm": {"r²SCAN+rVV10": 448, "rev-vdW-DF2": 432, "PBEsol": 432}, "harmonic_with_D_per_cm": 352, "normal_intensity_km_per_mol": {"r²SCAN+rVV10": 0.0, "rev-vdW-DF2": 0.0, "PBEsol": 0.0}}], "strongest_left_out_for_their_coupling": ["symmetric Zn–O stretch of OH on three Zn"], "positions_Å": "O105 -0.31 3.18 15.46; O106 -0.31 6.41 15.46; H111 -0.45 3.19 16.41; H112 -0.45 6.42 16.41"}, "after_the_step": {"moving_atoms": "ZnSiC₃H₁₀O₂", "modes_given": "31 of 51", "bands": [{"assignment": "O–H stretch of weakly hydrogen-bonded OH on three Zn", "at": "O105", "modes": 1, "harmonic_per_cm": {"r²SCAN+rVV10": 3808, "rev-vdW-DF2": 3674, "PBEsol": 3676}, "with_anharmonicity_per_cm": 3619, "harmonic_with_D_per_cm": 2773, "bond_Å": {"r²SCAN+rVV10": 0.961, "rev-vdW-DF2": 0.972, "PBEsol": 0.973}, "force_constant_eV_per_Å2": 50.0, "hydrogen_bond": "2.54 Å from H to C"}, {"assignment": "antisymmetric C–H stretch of CH₃ on Si", "at": "C116 C120 C124", "modes": 6, "harmonic_per_cm": {"r²SCAN+rVV10": 3080, "rev-vdW-DF2": 2993, "PBEsol": 3022}, "range_per_cm": [3056, 3094], "by_field_per_cm": {"normal": 3084, "in_plane": 3078}, "with_anharmonicity_per_cm": 2951, "harmonic_with_D_per_cm": 2277, "normal_intensity_km_per_mol": {"r²SCAN+rVV10": 38, "rev-vdW-DF2": 35, "PBEsol": 23}, "in_plane_intensity_km_per_mol": {"PBEsol": 65}, "bond_Å": {"r²SCAN+rVV10": 1.096, "rev-vdW-DF2": 1.104, "PBEsol": 1.105}, "force_constant_eV_per_Å2": 29.6}, {"assignment": "symmetric C–H stretch of CH₃ on Si", "at": "C116 C120 C124", "modes": 3, "harmonic_per_cm": {"r²SCAN+rVV10": 2994, "rev-vdW-DF2": 2916, "PBEsol": 2932}, "range_per_cm": [2982, 3004], "with_anharmonicity_per_cm": 2865, "harmonic_with_D_per_cm": 2151, "normal_intensity_km_per_mol": {"r²SCAN+rVV10": 3.5, "rev-vdW-DF2": 2.8, "PBEsol": 2.0}, "in_plane_intensity_km_per_mol": {"PBEsol": 36}, "bond_Å": {"r²SCAN+rVV10": 1.096, "rev-vdW-DF2": 1.104, "PBEsol": 1.105}, "force_constant_eV_per_Å2": 29.6}, {"assignment": "antisymmetric deformation of CH₃ on Si", "at": "C116 C120 C124", "modes": 6, "harmonic_per_cm": {"r²SCAN+rVV10": 1452, "rev-vdW-DF2": 1409, "PBEsol": 1384}, "range_per_cm": [1432, 1463], "harmonic_with_D_per_cm": 1048, "normal_intensity_km_per_mol": {"r²SCAN+rVV10": 4.8, "rev-vdW-DF2": 4.6, "PBEsol": 6.3}, "in_plane_intensity_km_per_mol": {"PBEsol": 12}}, {"assignment": "umbrella of CH₃ on Si", "at": "C116 C120 C124", "modes": 3, "harmonic_per_cm": {"r²SCAN+rVV10": 1249, "rev-vdW-DF2": 1221, "PBEsol": 1191}, "range_per_cm": [1244, 1261], "by_field_per_cm": {"normal": 1258, "in_plane": 1248}, "harmonic_with_D_per_cm": 994, "normal_intensity_km_per_mol": {"r²SCAN+rVV10": 20, "rev-vdW-DF2": 17, "PBEsol": 21}, "in_plane_intensity_km_per_mol": {"PBEsol": 120}}, {"assignment": "Si–O stretch of O on Si and two Zn", "at": "O106", "share_percent": 75, "modes": 1, "harmonic_per_cm": {"r²SCAN+rVV10": 942, "rev-vdW-DF2": 907, "PBEsol": 911}, "harmonic_with_D_per_cm": 923, "bond_Å": {"r²SCAN+rVV10": 1.63, "rev-vdW-DF2": 1.645, "PBEsol": 1.643}, "force_constant_eV_per_Å2": 26.3}, {"assignment": "rock of CH₃ on Si", "at": "C116 C120 C124", "share_percent": 73, "modes": 3, "harmonic_per_cm": {"r²SCAN+rVV10": 837, "rev-vdW-DF2": 817, "PBEsol": 806}, "range_per_cm": [819, 840], "harmonic_with_D_per_cm": 717, "normal_intensity_km_per_mol": {"r²SCAN+rVV10": 5.4, "rev-vdW-DF2": 3.6, "PBEsol": 5.0}, "in_plane_intensity_km_per_mol": {"PBEsol": 260}}, {"assignment": "rock of CH₃ on Si", "at": "C116 C120 C124", "share_percent": 66, "mixed_with": "antisymmetric Si–C stretch of CH₃ on Si (21%)", "modes": 2, "harmonic_per_cm": {"r²SCAN+rVV10": 746, "rev-vdW-DF2": 728, "PBEsol": 716}, "range_per_cm": [741, 751], "harmonic_with_D_per_cm": 607}, {"assignment": "antisymmetric Si–C stretch of CH₃ on Si", "at": "C116 C120 C124", "share_percent": 57, "mixed_with": "rock of CH₃ on Si (38%)", "modes": 2, "harmonic_per_cm": {"r²SCAN+rVV10": 669, "rev-vdW-DF2": 649, "PBEsol": 644}, "range_per_cm": [661, 675], "harmonic_with_D_per_cm": 549, "normal_intensity_km_per_mol": {"r²SCAN+rVV10": 0.5, "rev-vdW-DF2": 0.4, "PBEsol": 0.1}, "bond_Å": {"r²SCAN+rVV10": 1.879, "rev-vdW-DF2": 1.89, "PBEsol": 1.884}, "force_constant_eV_per_Å2": 14.0}, {"assignment": "rock of CH₃ on Si", "at": "C116 C120 C124", "modes": 1, "harmonic_per_cm": {"r²SCAN+rVV10": 653, "rev-vdW-DF2": 641, "PBEsol": 624}, "harmonic_with_D_per_cm": 490, "normal_intensity_km_per_mol": {"r²SCAN+rVV10": 0.0, "rev-vdW-DF2": 0.0, "PBEsol": 0.0}}, {"assignment": "bend of OH on three Zn", "at": "O105", "modes": 1, "harmonic_per_cm": {"r²SCAN+rVV10": 621, "rev-vdW-DF2": 598, "PBEsol": 615}, "harmonic_with_D_per_cm": 458, "normal_intensity_km_per_mol": {"r²SCAN+rVV10": 0.5, "rev-vdW-DF2": 0.2, "PBEsol": 0.2}}, {"assignment": "symmetric Si–C stretch of CH₃ on Si", "at": "C116 C120 C124", "modes": 1, "harmonic_per_cm": {"r²SCAN+rVV10": 609, "rev-vdW-DF2": 587, "PBEsol": 593}, "harmonic_with_D_per_cm": 539, "normal_intensity_km_per_mol": {"r²SCAN+rVV10": 0.0, "rev-vdW-DF2": 0.0, "PBEsol": 0.0}, "in_plane_intensity_km_per_mol": {"PBEsol": 0.1}, "bond_Å": {"r²SCAN+rVV10": 1.879, "rev-vdW-DF2": 1.89, "PBEsol": 1.884}, "force_constant_eV_per_Å2": 13.9}, {"assignment": "bend of OH on three Zn", "at": "O105", "modes": 1, "harmonic_per_cm": {"r²SCAN+rVV10": 519, "rev-vdW-DF2": 520, "PBEsol": 525}, "harmonic_with_D_per_cm": 402}], "strongest_left_out_for_their_coupling": ["Zn–O stretch of O on Si and two Zn", "symmetric Zn–O stretch of OH on three Zn"], "positions_Å": "Zn102 -1.88 6.42 14.05; O105 -0.29 3.20 15.44; O106 -0.43 6.44 15.56; H111 -0.44 3.26 16.39; Si115 -0.90 6.67 17.10; C116 -2.51 7.64 17.15; H117 -3.31 7.07 16.66; H118 -2.83 7.84 18.18; H119 -2.44 8.61 16.64; C120 -1.25 5.06 17.99; H121 -0.35 4.45 18.12; H122 -2.00 4.46 17.46; H123 -1.65 5.25 18.99; C124 0.45 7.53 18.08; H125 1.33 6.88 18.15; H126 0.13 7.77 19.10; H127 0.79 8.46 17.61"}, "difference_spectrum": {"about": "r²SCAN+rVV10's harmonic spectrum of the moving groups alone, after the step less before, for a field along the normal, with Gaussian lines 20 cm⁻¹ wide at half height. These are its largest peaks above 1010 cm⁻¹ that come from the bands given, each as the km/mol of one line of the same height. A band that only shifts makes a loss beside a gain, though one of the two can be too low or too weak to be listed. Gases aren't included. Nor are any groups that were held, whose intensities can change by as much or more, as an adsorbate screens or turns them.", "peaks": [{"per_cm": 3810, "mostly": "O–H stretch of weakly hydrogen-bonded OH on three Zn"}, {"per_cm": 3083, "gain": 26, "mostly": "antisymmetric C–H stretch of CH₃ on Si"}, {"per_cm": 3003, "gain": 3.3, "mostly": "symmetric C–H stretch of CH₃ on Si"}, {"per_cm": 1463, "gain": 4.5, "mostly": "antisymmetric deformation of CH₃ on Si"}, {"per_cm": 1260, "gain": 17, "mostly": "umbrella of CH₃ on Si"}], "held_groups": "By PBEsol's forces in fields of ±0.1 V/Å, and with each bond as a local mode, the held bonds' stretches' summed normal intensity goes from 6 to 8 km/mol for 4 O–H."}, "run_times": ["r²SCAN+rVV10 relaxation in VASP, after a rough warm-up in PBEsol, 2 runs (114 to 126 atoms): 1,413 to 2,563 s each on 32 vCPUs (AMD EPYC, Intel Xeon).", "r²SCAN+rVV10 force constants and dipole derivatives by finite differences in VASP, after a rough warm-up in PBEsol, 6 runs (114 to 126 atoms): 3,550 to 10,021 s each on 32 vCPUs (AMD EPYC).", "rev-vdW-DF2 relaxation in VASP, after a rough warm-up in PBEsol, 2 runs (114 to 126 atoms): 2,090 to 3,557 s each on 16 vCPUs (AMD EPYC, Intel Xeon).", "rev-vdW-DF2 force constants and dipole derivatives by finite differences in VASP, after a rough warm-up in PBEsol, 4 runs (114 to 126 atoms): 3,436 to 15,075 s each on 16 vCPUs (AMD EPYC, Intel Xeon).", "PBEsol relaxation in VASP, after a rough warm-up in PBEsol, 2 runs (114 to 126 atoms): 740 to 1,453 s each on 16 vCPUs (AMD EPYC).", "PBEsol force constants and dipole derivatives by finite differences in VASP, after a rough warm-up in PBEsol, 4 runs (114 to 126 atoms): 2,143 to 11,091 s each on 16 vCPUs (AMD EPYC).", "PBEsol Born charges by perturbation theory in VASP, after a rough warm-up in PBEsol, 2 runs (114 to 126 atoms): 5,021 to 13,366 s each on 16 vCPUs (AMD EPYC, Intel Xeon).", "PBEsol forces in two fields along the normal in VASP, after a rough warm-up in PBEsol, 2 runs (114 to 126 atoms): 818 to 1,099 s each on 16 vCPUs (AMD EPYC, Intel Xeon)."]}